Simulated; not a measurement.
{"formula": "Sc2MoPt9", "space_group": "P4/mmm", "property": "altermagnetism and spin splitting", "method": {"name": "r²SCAN", "program": "dft", "known_error": "Its classing of a given order agreed with a second analysis for all 137 antiferromagnets in our tests, so it is as sure as the calculated order and structure."}, "notes": ["The values leave out spin–orbit coupling.", "The remaining notes are on the crystal's structure and ground state.", "r²SCAN can give a metal moments that are too large, or that the real one lacks, and can choose the wrong order."], "caution": "The crystal's structure or ground state is in some doubt; see the notes after the results.", "values": {"is_altermagnet": false, "largest_spin_moment_within_a_sphere_μB": 0.74}, "structure": {"cell": {"a": 3.96, "c": 11.954}, "sites": [["Sc", "2g", 0, 0, 0.3368], ["Mo", "1a", 0, 0, 0], ["Pt", "1c", 0.5, 0.5, 0], ["Pt", "2e", 0, 0.5, 0.5], ["Pt", "2h", 0.5, 0.5, 0.3306], ["Pt", "4i", 0, 0.5, 0.1603]], "relaxed_in": "r²SCAN", "starting_structure": "a calculated one from the Alexandria database"}, "ground_state": {"method": "r²SCAN", "program": "dft", "energy_above_hull_meV_per_atom": 27, "magnetic_order": "antiferromagnetic", "kind_of_order_is_decided_in_this_method": false}, "notes_on_the_results": {"notes": ["In the calculated order, spins are parallel out to 11.88 Å, and opposed in all of the Mo–Mo pairs at 11.95 Å and in none at 12.52 Å. The real crystal's pattern can be another.", "It isn't an altermagnet, since a translation takes one spin's atoms to the other's, which makes the two spins' bands the same at every k-point. None of the orders that were searched is one.", "The remaining notes are on the crystal's structure and ground state.", "The magnetic order is undecided, since the lowest states are too close to rank with confidence."]}}